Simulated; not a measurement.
{"formula": "Sr2MgIn3Al4", "space_group": "P-4m2", "property": "orbital make-up of the electronic states", "method": {"name": "r²SCAN, with Löwdin's projections of the states", "program": "our DFT code", "known_error": "In our tests on 61 crystals, our DFT code and VASP agreed within 0.05 eV on a centre and 1 point on a share nine times in ten, but another choice of orbitals often changes a share by 10 to 60% of itself, and typically moves a centre by 0.1 eV, or by 0.3 for an early metal's d and 0.7 for a metal's p."}, "notes": ["Our DFT code projects the states on free atoms' orbitals, made orthogonal by Löwdin's method, and our own script averages over energy, so counts and shares are approximate.", "A shell's centre is the mean energy of the middle 80% of its filled states, over all its element's atoms, and its marks are the means around their 10% and 90% points. Its count includes its share of the bonds, so a formally empty shell has one too.", "Energies are from the Fermi level, and states are counted down to −17 eV. A shell may have gaps between its marks, so its centre is a mean and needn't be a level. Weight in a distant band can pull a mark far out, and the centre too.", "Densities of states are of both spins, and are converged to about 5%, except beside narrow peaks and in dips. Those at the Fermi level are averaged over about 0.1 eV, so beside a steep edge they take in its tail.", "The rest of the states lies in shells that aren't named, such as most elements' outer s, or in no orbital, as between the atoms. Most metals' empty p shells aren't projected on, so their neighbours' counts and shares take in part of that weight.", "The empty d shell of Sr is projected on for the shares, and not for the counts.", "The d shell of Sr is wide enough to take in part of the neighbours' states, so its weight at the Fermi level can be too high.", "These states are calculated without spin–orbit coupling, which would split In 5p."], "values": {"filled_shells": {"In 5s": {"electrons_per_atom": 1.1, "centre_eV": -6.47, "lower_mark_eV": -8.6, "upper_mark_eV": -2.9}, "In 5p": {"electrons_per_atom": 2.6, "centre_eV": -3.03, "lower_mark_eV": -6.4, "upper_mark_eV": -0.9}, "Al 3p": {"electrons_per_atom": 2.5, "centre_eV": -2.85, "lower_mark_eV": -7.2, "upper_mark_eV": -0.7}}, "states_at_the_fermi_level_per_eV_per_atom": 0.21, "mean_states_per_eV_per_atom_in_ranges_from_the_fermi_level": {"−1.5 to 0 eV": 0.36, "−0.3 to 0 eV": 0.21, "0 to 0.3 eV": 0.28, "0 to 1.5 eV": 0.39}, "shares_at_the_fermi_level_percent": {"Al 3p": 40, "In 5p": 20, "Sr 4d": 20, "In 5s": 3, "the rest": 17}, "states_at_the_fermi_level_per_eV_per_atom_of_its_element": {"Sr 4d": 0.21, "In 5s": 0.021, "In 5p": 0.14, "Al 3p": 0.21}}, "structure": {"cell": {"a": 4.596, "c": 11.861}, "sites": [["Sr", "2g", 0, 0.5, 0.2538], ["Mg", "1a", 0, 0, 0], ["In", "1b", 0.5, 0.5, 0], ["In", "2g", 0, 0.5, 0.6349], ["Al", "1c", 0.5, 0.5, 0.5], ["Al", "1d", 0, 0, 0.5], ["Al", "2g", 0, 0.5, 0.8617]], "relaxed_in": "r²SCAN", "starting_structure": "a calculated one from the Alexandria database"}, "ground_state": {"method": "r²SCAN", "program": "our DFT code", "energy_above_hull_meV_per_atom": 53, "magnetic_order": "none"}, "notes_on_the_results": {"notes": ["Within 1.5 eV of the Fermi level the density of states, per eV and atom and averaged over about 0.1 eV, is highest (0.58) at +0.80 eV. Within 1.5 eV of the Fermi level it is lowest (0.18) at +0.40 eV."]}, "run_times": {"this_property": ["Our DFT code, r²SCAN single point with density of states, 2 runs (10 atoms, 192 k-points, 1,176-point k-mesh for the density of states): 25 to 28 s each on 16 vCPUs (AMD EPYC).", "Of these, the runs added for the analysis of the shells (methods run: r²SCAN) used 6.7 vCPU-minutes.", "Of these, the runs added for the analysis of the Fermi level (methods run: r²SCAN) used 7.5 vCPU-minutes.", "A calculation may also rest on runs that weren't added for it."]}}